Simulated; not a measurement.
{"formula": "Nb4AlSnC2", "space_group": "P-6m2", "property": "Bader charges", "method": {"name": "r²SCAN, with Bader's analysis of the density", "program": "our DFT code", "known_error": "In our tests on over 100 crystals, our DFT code's and VASP's mean charges of an element differed by 0.01 e in the median, and by about 0.3 e at most, in perchlorates, where our DFT code's match a calculation with all the electrons."}, "notes": ["Sites are numbered by element in the order of the structure's list, and are given only where an element's atoms differ by 0.05 e or more.", "A Bader charge is not an oxidation state: in a salt it's usually smaller, and in an alloy it also counts how the atoms share the space.", "Our own script averages the atoms' charges, and gives any maximum of the density on a bond between two like atoms of a non-metal or metalloid to those atoms.", "Electrons between the atoms, as in an electride, count as an atom's unless the density has a maximum there.", "The values leave out spin–orbit coupling."], "structure": {"cell": {"a": 3.177, "c": 13.906}, "sites": [["Nb", "2g", 0, 0, 0.3315], ["Nb", "2h", "1/3", "2/3", 0.1589], ["Al", "1a", 0, 0, 0], ["Sn", "1d", "1/3", "2/3", 0.5], ["C", "2i", "2/3", "1/3", 0.2452]], "relaxed_in": "r²SCAN", "starting_structure": "a calculated one, made by putting other elements into a structure from the Materials Project or the Crystallography Open Database and relaxing it with the learned potential PET-OMat"}, "values": {"mean_charges_e": {"Nb": 1.17, "Al": -0.31, "Sn": -0.64, "C": -1.86}, "charges_of_unlike_sites_e": {"Nb1": 1.24, "Nb2": 1.09}, "mean_basin_volumes_Å3": {"Nb": 14.3, "Al": 18.6, "Sn": 23.2, "C": 11.3}}, "ground_state": {"method": "r²SCAN", "program": "our DFT code", "energy_above_hull_meV_per_atom": 17, "magnetic_order": "none"}, "run_times": {"this_property": ["Our DFT code, r²SCAN single point with Bader charges (8 atoms, 1,024 k-points): 24 s on 4 vCPUs (AMD EPYC)."]}}